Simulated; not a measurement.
{"formula": "CuGaTe2", "space_group": "I-42d", "property": "point defect", "of": {"defect": "Si on Ga's site"}, "method": {"name": "DD-RSH-CAM supercell at one k-point, with the atoms held where r²SCAN+rVV10 left them after a search in PBEsol, and corrected for its size", "program": "VASP 6.6.1, with our DFT code for the band gap and the permittivities, and pydefect 0.10.1 for the correction", "known_error": "Seventeen donors' levels were 0.19 eV from measured ones on average, but the six deeper than 0.1 eV were 0.4 off and the worst 1.7."}, "notes": ["Charges from +1 to −3 were calculated, in a supercell of 48 atoms whose images lie 11.2 Å apart. There, at one mean-value k-point, away from Γ, VASP relaxed 19 defect structures with PBEsol, and then, with r²SCAN+rVV10, the best at each charge that the defect held. A relaxation stops, often at its first step in the second functional, once it is predicted to gain under 4 meV more in the first or 8 meV in the second, and that gain is counted. One that runs out of steps may have up to 50 meV left. The size correction (after Kumagai and Oba) uses a static permittivity of 13.0 to 13.7 by axis.", "The remaining notes are on the crystal's structure and ground state.", "r²SCAN+rVV10 puts Cu's and Ag's filled d levels too high, so such a compound's gap is typically 0.6 to 1.1 eV too narrow, and can close.", "With spin–orbit coupling a gap in r²SCAN+rVV10 is usually too narrow, so it needn't be nearer the real one than the gap without."], "caution": "Some of these results are doubtful; see the notes after them.", "structure": {"cell": {"a": 5.998, "c": 11.964}, "sites": [["Cu", "4a", 0, 0, 0], ["Ga", "4b", 0, 0, 0.5], ["Te", "8d", 0.2383, 0.25, 0.125]], "relaxed_in": "r²SCAN+rVV10", "starting_structure": "a calculated one from the Materials Project"}, "values": {"host_band_gap_eV": 1.74, "stable_charges": [1, -1], "further_charges_may_be_stable": true, "transition_levels": [{"charges": "+1/-1", "above_valence_band_eV": 1.25, "below_conduction_band_eV": 0.48}]}, "ground_state": {"method": "r²SCAN+rVV10", "program": "our DFT code", "energy_above_hull_meV_per_atom": 0, "magnetic_order": "none"}, "notes_on_the_results": {"notes": ["VASP then ran DD-RSH-CAM on five of the defect's structures and on the perfect cell, with the atoms held. Those are the states that were stable in r²SCAN or might become so, and the hybrid hasn't tested any other charge. The valence-band top is the perfect cell's highest level, moved by r²SCAN's step from its k-point to the true top, and the gap of 1.7 eV is DD-RSH-CAM's by our DFT code. These values leave out spin–orbit coupling, which narrows the ground state's gap by 0.19 eV. DD-RSH-CAM's share of exact exchange falls from 100% at short range to 9% at long range, which is the inverse of the crystal's electronic permittivity, and is half way between at 0.4 Å. In our tests DD-RSH-CAM gives Cu₂O its measured gap, but makes those of CuCl, CuBr and CuI 0.5 to 0.8 eV too wide.", "As the Fermi level rises through the gap, the defect's charge goes from +1 to −1. (+1/−1) lies 1.25 eV above the valence-band top and 0.48 eV below the conduction-band bottom. It takes more than one electron at once, but there the charge 0 lies 0.03 eV higher, so near that a negative U isn't shown.", "Counting from the valence-band top, the study from r²SCAN+rVV10's energies, in HSE06's gap of 1.4 eV, has (+1/−1) at 1.04 eV. That puts (+1/−1) 0.36 eV below HSE06's conduction-band bottom.", "At a charge of +1, it has 4 Te at 2.58 Å, where Ga had 4 Te at 2.64 Å. At a charge of −1, it has 2 Cu at 2.64 Å, 3 Te at 2.69 to 2.77 Å and 1 Ga at 3.12 Å, where Ga had 4 Te at 2.64 Å (of which 1 Te is now 4.36 Å away), and lies 2.0 Å off the site.", "At a charge of −1 it has moved so far that it is really an interstitial beside a vacancy. Only the nearest neighbours are listed, so longer bonds may be left out.", "The remaining notes are on the crystal's structure and ground state.", "Learned potentials relaxed some other structures of this formula and put them higher, and DFT didn't calculate them, so one may still be lower."]}, "run_times": {"this_property": ["Our DFT code, r²SCAN DFPT permittivity and Born charges with their ground state (8 atoms, 200 k-points, further k-points of its own for the field's response): 4.6 min on 4 vCPUs (Intel Xeon Platinum 8259CL).", "Our DFT code, RPA@r²SCAN dielectric matrix at one q-point with its ground state (8 atoms, 4 k-points, 898 empty bands, 150 eV screening cutoff): 13 s on 16 vCPUs (AMD EPYC).", "Our DFT code, DD-RSH-CAM single point (8 atoms, 75 k-points): 51 s on 16 vCPUs (Intel Xeon).", "Our DFT code, DD-RSH-CAM's screened stand-in single point with band energies (8 atoms, 75 k-points, bands at 2 k-points): 47 s on 16 vCPUs (AMD EPYC).", "Our DFT code, r²SCAN single point, 2 runs (8 atoms): 7 s (75 k-points) and 12 s (200 k-points) on 4 vCPUs (AMD EPYC).", "Our DFT code, r²SCAN single point with band energies, 3 runs (8 atoms): from 9 s (147 k-points, bands at 3 k-points) to 21 s (147 k-points, bands at 70 k-points) on 4 vCPUs (AMD EPYC), summing to 39 s.", "Our DFT code, HSE06 single point with band energies (8 atoms, 75 k-points, bands at 2 k-points): 49 s on 16 vCPUs (AMD EPYC).", "Our DFT code, r²SCAN DFPT Γ-point phonons, permittivity and Born charges with their ground state (8 atoms, 147 k-points, further k-points of its own for the field's response): 54 s on 16 vCPUs (AMD EPYC).", "pydefect, finite-size charge corrections, 27 runs: 1 to 3 s each on 4 vCPUs, summing to 57 s.", "Its runs, timed or not, include those on the perfect crystal, and the semilocal search for the defect's structures."]}}